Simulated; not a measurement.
{"formula": "Rb3(B12H12)Cl", "space_group": "R-3m", "property": "Seebeck coefficient against doping and temperature", "of": {"carriers": "holes"}, "method": {"name": "Boltzmann equation at a constant relaxation time, on r²SCAN's bands with spin–orbit coupling", "program": "The DFT code and BoltzTraP2 26.3.1", "known_error": "In our only tests with gaps over 1 eV in r²SCAN, on three oxides and TiCoSb, whose gaps reach 2.2 eV, it fell short of all 14 measured coefficients, typically by a third."}, "notes": ["BoltzTraP2 interpolated the bands from 85 k-points that symmetry leaves distinct, and misses further points near the edges by about 1 meV.", "Each mass is that of one parabolic band with as many holes and the same conductivity or Seebeck coefficient.", "The values without an axis are for grains of all orientations side by side.", "While one sign of carrier conducts, the coefficient depends on how the relaxation time changes with energy, and not on its length. The second set of values has scattering in proportion to the density of states, which in doped crystals missed measurements by more, nearly always falling short, and sometimes had the wrong sign.", "Doping only moves the Fermi level in the static crystal's bands, which is crude at 10²¹ per cm³. Phonon drag and polarons are left out, and whether the crystal can be so doped or so heated isn't calculated.", "The remaining notes are on the crystal's structure and ground state.", "The gap in r²SCAN is typically 20 to 30% too narrow, by our tests."], "caution": "Some of these results are doubtful; see the notes after them.", "values": {"net_doping_per_cm3": [1e+18, 1e+19, 1e+20, 1e+21], "seebeck_coefficient_microvolt_per_K": {"300 K": [749, 550, 353, 161], "600 K": [806, 608, 409, 210], "900 K": [833, 634, 436, 236]}, "seebeck_coefficient_with_scattering_by_density_of_states_microvolt_per_K": {"300 K": [689, 491, 295, 121], "600 K": [784, 586, 388, 196], "900 K": [825, 626, 428, 232]}, "seebeck_coefficient_by_axis_microvolt_per_K": {"a": {"300 K": [744, 546, 349, 158], "600 K": [806, 607, 409, 211], "900 K": [833, 635, 436, 237]}, "c": {"300 K": [764, 566, 368, 169], "600 K": [807, 608, 410, 209], "900 K": [832, 634, 435, 235]}}, "conductivity_over_relaxation_time_1e18_per_ohm_m_s": {"300 K": [0.0049, 0.049, 0.48, 4.1], "600 K": [0.003, 0.03, 0.3, 2.7], "900 K": [0.0022, 0.022, 0.22, 2.1]}, "conductivity_over_relaxation_time_by_axis_1e18_per_ohm_m_s": {"a": {"300 K": [0.0057, 0.057, 0.56, 4.7], "600 K": [0.0034, 0.034, 0.34, 3.1], "900 K": [0.0025, 0.025, 0.25, 2.4]}, "c": {"300 K": [0.0033, 0.033, 0.33, 3.0], "600 K": [0.0022, 0.022, 0.21, 2.0], "900 K": [0.0016, 0.016, 0.16, 1.5]}}, "fermi_level_below_the_valence_band_top_eV": {"300 K": [-0.17, -0.11, -0.05, 0.02], "600 K": [-0.4, -0.28, -0.16, -0.03], "900 K": [-0.64, -0.46, -0.28, -0.09]}, "conductivity_mass_in_electron_masses": {"300 K": [5.7, 5.7, 5.8, 6.8], "600 K": [9.3, 9.3, 9.4, 10], "900 K": [13, 13, 13, 14]}, "seebeck_mass_in_electron_masses": {"300 K": [7.2, 7.2, 7.2, 6.8], "600 K": [5.6, 5.6, 5.6, 5.3], "900 K": [4.6, 4.6, 4.6, 4.4]}, "highest_power_factor_over_relaxation_time_1e10_W_per_m_K2_s": {"300 K": 11, "600 K": 12, "900 K": 12}, "doping_at_that_power_factor_per_cm3": {"300 K": 8e+20, "600 K": 1e+21, "900 K": 1e+21}, "seebeck_coefficient_at_that_power_factor_microvolt_per_K": {"300 K": 182, "600 K": 210, "900 K": 236}, "gap_of_these_bands_eV": 5.64}, "structure": {"cell": {"a": 10.07, "c": 11.329}, "sites": [["Rb", "9d", 0.5, 0, 0.5], ["B", "18h", 0.0586, 0.9414, 0.3817], ["B", "18h", 0.095, 0.905, 0.5282], ["H", "18h", 0.1, 0.9, 0.2979], ["H", "18h", 0.1623, 0.8377, 0.5498], ["Cl", "3a", 0, 0, 0]], "relaxed_in": "r²SCAN", "starting_structure": "a calculated one from the Materials Project"}, "ground_state": {"method": "r²SCAN", "program": "dft", "energy_above_hull_meV_per_atom": 0, "magnetic_order": "none"}, "notes_on_the_results": {"notes": ["The holes are so heavy that they may hop rather than move in bands, which the calculation assumes.", "The bands have a gap of 5.64 eV, against a gap of 5.65 eV without spin–orbit coupling.", "Within 0.3 eV of their top, the valence bands have maxima at the zone-boundary point k = (0.5, 0, 0.5) (3 valleys), at the zone-boundary point k = (0.5, 0, 0.5) (3 valleys, 0.07 eV lower) and at Γ (one valley, 0.18 eV lower). Here k is in the reciprocal axes of the conventional cell. Valleys with a barrier of under 15 meV between them count as one.", "The highest power factor is sought among the dopings of 10¹⁷ to 10²¹ per cm³ that give the coefficient the carriers' own sign, and leave the Fermi level within 0.5 eV of the gap. At 600 and 900 K it is still rising at one of those limits."]}, "run_times": {"this_property": ["r²SCAN+SOC single point with band energies, 3 runs (28 atoms, 32 k-points): from 13 s (bands at 22 k-points) to 28 s (bands at 76 k-points) on 16 vCPUs (Intel Xeon), summing to 55 s.", "BoltzTraP2, band interpolation and Boltzmann transport (28 atoms, 16 bands, 85 irreducible k-points): 6 s on 4 vCPUs (Intel Xeon).", "BoltzTraP2, band interpolation and search for valleys (28 atoms, 16 bands, 85 irreducible k-points): 3 s on 4 vCPUs (Intel Xeon).", "Together these used 15 vCPU-minutes."]}}